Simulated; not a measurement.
{"formula": "Ag3Sc3HfTe8", "space_group": "R-3m", "property": "relaxed structure and formation energy", "method": {"name": "r²SCAN+rVV10", "program": "dft"}, "notes": ["A learned potential took the relaxation's first steps, and DFT finished it. No distortion of lower symmetry was looked for, except any that an order of spins or orbitals brings, so the crystal may be unstable against one.", "The values with spin–orbit coupling rest on a further run, with no atom moved. All the others leave it out.", "The hull is built from a list of measured and predicted phases of these elements, in the same method. Most of those were relaxed by a learned potential and then loosely by DFT, which in a few left the potential's cell as it was.", "In our tests the cohesive energies of 22 transition metals missed by 0.4 eV per atom on average, and a compound carries its elements' errors in proportion.", "A label such as Te1 counts that element's sites, in the structure's order.", "Our list of phases has no other structure of this formula, so none was compared.", "Its two gaps alone don't show whether spin–orbit coupling has inverted the bands.", "r²SCAN+rVV10 puts Cu's and Ag's filled d levels too high, so such a compound's gap is typically 0.6 to 1.1 eV too narrow, and can close.", "With spin–orbit coupling a gap in r²SCAN+rVV10 is usually too narrow, unless the bands are inverted, so it needn't be nearer the real one than the gap without."], "caution": "Some of these results are doubtful; see the notes after them.", "values": {"formation_energy_eV_per_atom": -0.881, "energy_above_hull_meV_per_atom": 61, "cohesive_energy_eV_per_atom": 4.14, "band_gap_eV": 0.33, "gap_is_direct": false, "least_direct_gap_eV": 0.55, "density_g_per_cm3": 6.59, "volume_Å3_per_atom": 27.85, "magnetic_order": "none", "formation_energy_with_spin_orbit_eV_per_atom": -0.871, "band_gap_with_spin_orbit_eV": 0.06, "least_direct_gap_with_spin_orbit_eV": 0.26, "dimensions_of_bonding": 3, "is_polar": false, "nearest_neighbours_Å": {"Hf–Te": 2.91, "Sc–Te": 2.93, "Ag–Te": 3.0}, "neighbours": {"Ag": "6 Te (2 at 3.00 and 4 at 3.01 Å) [AgTe₆ octahedron, angles 86 to 94°]", "Sc": "6 Te at 2.93 Å [ScTe₆ octahedron]", "Hf": "6 Te at 2.91 Å [HfTe₆ octahedron]", "Te1": "3 Sc at 2.93 Å and 3 Ag at 3.00 Å", "Te2": "1 Hf at 2.91 Å, 2 Sc at 2.93 Å and 2 Ag at 3.01 Å"}, "lowest_mixture_of_other_formulas": [{"formula": "Sc2Te3", "space_group": "Fddd", "share_of_atoms": 0.5, "formation_energy_eV_per_atom": -1.442, "structure_is_from": "the Materials Project"}, {"formula": "Ag2Te", "space_group": "P2_1/c", "share_of_atoms": 0.3, "formation_energy_eV_per_atom": -0.081, "structure_is_from": "the Materials Project"}, {"formula": "HfTe2", "space_group": "P-3m1", "share_of_atoms": 0.2, "formation_energy_eV_per_atom": -0.981, "structure_is_from": "the Materials Project"}], "energy_above_that_mixture_meV_per_atom": 61}, "structure": {"cell": {"a": 8.287, "c": 21.078}, "sites": [["Ag", "9d", 0.5, 0, 0.5], ["Sc", "9e", 0.5, 0, 0], ["Hf", "3a", 0, 0, 0], ["Te", "6c", 0, 0, 0.2527], ["Te", "18h", 0.1657, 0.8343, 0.0799]], "relaxed_in": "r²SCAN+rVV10", "before_relaxation": {"source": "a calculated one from the Alexandria database", "space_group": "R-3m", "cell": {"a": 8.323, "c": 21.447}, "sites": [["Ag", "9d", 0.5, 0, 0.5], ["Sc", "9e", 0.5, 0, 0], ["Hf", "3a", 0, 0, 0], ["Te", "6c", 0, 0, 0.2531], ["Te", "18h", 0.1652, 0.8348, 0.0791]]}}, "notes_on_the_results": {"notes": ["With a gap as narrow as this crystal's, r²SCAN+rVV10 can put the wrong valley lowest, as it does in Ge.", "Through its 6 Te, Ag shares edges with 4 Ag, 4 Sc and 2 Hf, and corners with 6 Sc. Through its 6 Te, Sc shares edges with 4 Ag, 4 Sc and 2 Hf, and corners with 6 Ag. Through its 6 Te, Hf shares edges with 6 Ag and 6 Sc.", "The formation energy is relative to fcc Ag, hcp Sc (ferromagnetic in r²SCAN+rVV10, unlike the real metal; the moments lower that metal by about 40 meV per Sc atom), hcp Hf and trigonal Te.", "No moments survive from a start with parallel spins.", "The band gap is indirect, from the zone-boundary point k = (0, 0, 1.5) to Γ. The least direct gap lies at the zone-boundary point k = (0, 0, 1.5). Here k is in the reciprocal axes of the conventional cell."], "on_the_method": {"known_error": "On compounds with a large volume per atom in our tests, it missed measured formation enthalpies by 0.06 eV per atom and volumes by 1.7% on average. Its competing phases and elements may have used any of our builds. Put on one zero, their energies agreed within 0.13 meV per atom in nine of ten, but about one magnetic run in fifty ended in another state."}}, "run_times": {"relaxation_and_ground_state": ["The learned potential PET-MAD, first guess at the structure, which DFT may not use (15 atoms): 15 s on 4 vCPUs (AMD EPYC).", "r²SCAN+rVV10 single point, 6 runs (15 atoms): from 9 s (3×3×3 k-mesh, light settings) to 27 s (98 k-points) on 4 vCPUs (AMD EPYC), summing to 1.7 min.", "r²SCAN+rVV10 relaxation (15 atoms, 4×4×4 k-mesh, 6 steps): 14 s on 16 vCPUs (AMD EPYC).", "r²SCAN+rVV10 single point with band energies, 2 runs (15 atoms, 4×4×4 k-mesh): 12 s (bands at 14 k-points) and 15 s (bands at 60 k-points) on 16 vCPUs (AMD EPYC).", "r²SCAN+rVV10+SOC single point with band energies, 2 runs (15 atoms, 3×3×3 k-mesh): 16 s (bands at 7 k-points) and 17 s (with a search for the band edges over many further k-points) on 16 vCPUs (AMD EPYC).", "Together these used 27 vCPU-minutes."]}}